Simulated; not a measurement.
{"formula": "ZrGeTeSe3", "space_group": "Cmc2_1", "property": "one free layer's structure and bands, and the energy to peel it off the crystal", "method": {"name": "r²SCAN+rVV10, with HSE06 for the gap that is marked so", "program": "dft", "known_error": "In our tests its exfoliation energies lay within the wide scatter of measurements for three crystals and 35% under the one measurement for a fourth, the gaps of 11 monolayers were on average a fifth narrower than tunnelling spectra give on a substrate (which itself narrows them), and the ionisation energies of three dichalcogenides were within 0.15 eV of the usual values on a substrate, so that with the narrow gaps their affinities came out 0.4 to 0.6 eV too large, while wide-gap BN's ionisation energy was 1.5 eV too small. Those tests were all without HSE06."}, "notes": ["X lies along the layer's a, and Y along its b.", "The layer's other figures leave out spin–orbit coupling.", "The shortest contact between the crystal's layers is Se–Se.", "The layer was relaxed with about 14 Å of vacuum between its images, keeping its symmetry, and wasn't tested for distortions or unstable vibrations. Its cell is converged to about 0.3% by its stress, with any steps made between relaxations in fixed cells.", "The space group and the ground state are the bulk crystal's, as are the sizes of the errors in the later notes, though their warnings about the method hold for the layer too.", "The remaining notes are on the crystal's structure and ground state.", "Without spin–orbit coupling, a narrow gap in r²SCAN+rVV10 of a compound of Sb, Te, Hg or Tl can be too wide as well as too narrow."], "caution": "Some of these results are doubtful; see the notes after them.", "structure": {"free_layer": {"layer_group_in_its_standard_setting": "pm2_1n", "cell": {"a": 3.816, "b": 10.382, "gamma": 90.0}, "columns": ["element", "x", "y", "height_Å"], "atoms": [["Zr", 0.5, 0.5103, -1.559], ["Zr", 0.0, 0.0103, 1.559], ["Ge", 0.0, 0.1987, -0.508], ["Ge", 0.5, 0.6987, 0.508], ["Te", 0.5, 0.2214, -2.318], ["Te", 0.0, 0.7214, 2.318], ["Se", 0.0, 0.498, -3.531], ["Se", 0.0, 0.6912, -2.294], ["Se", 0.5, 0.9248, -0.224], ["Se", 0.0, 0.4248, 0.224], ["Se", 0.5, 0.1912, 2.294], ["Se", 0.5, 0.998, 3.531]], "relaxed_in": "r²SCAN+rVV10"}, "bulk_crystal": {"cell": {"a": 3.82, "b": 16.163, "c": 10.479}, "sites": [["Zr", "4a", 0, 0.154, 0], ["Ge", "4a", 0, 0.2768, 0.194], ["Te", "4a", 0, 0.1117, 0.7153], ["Se", "4a", 0, 0.2332, 0.4192], ["Se", "4a", 0, 0.3958, 0.6766], ["Se", "4a", 0, 0.4676, 0.4803]], "relaxed_in": "r²SCAN+rVV10", "starting_structure": "a calculated one from the Open Quantum Materials Database"}}, "values": {"exfoliation_energy_meV_per_Å2": 18.0, "exfoliation_energy_meV_per_atom": 60, "layer_band_gap_eV": 1.41, "layer_gap_is_direct": null, "layer_least_direct_gap_eV": 1.43, "layer_least_direct_gap_at": "Γ", "layer_band_gap_hse06_eV": 1.78, "layer_band_gap_with_spin_orbit_eV": 1.31, "layer_ionisation_energy_eV": 5.36, "layer_electron_affinity_eV": 3.95, "layer_magnetic_order": "none", "layer_thickness_between_outermost_nuclei_Å": 7.06, "layer_strain_when_freed_percent": {"least": -0.9, "greatest": -0.1}, "layer_spacing_in_the_crystal_Å": 8.08, "shortest_contact_between_layers_Å": 3.87}, "ground_state": {"method": "r²SCAN+rVV10", "program": "dft", "energy_above_hull_meV_per_atom": 43, "magnetic_order": "none"}, "notes_on_the_results": {"notes": ["The layer's gap comes out indirect, with its valence top at Γ and its conduction bottom at a point 0.8 of the way from Γ to Y, but by under 0.1 eV, too little for the method to settle.", "In HSE06, by the DFT code, at the same positions and without spin–orbit coupling, the layer's gap is 1.78 eV, direct or nearly so. The crystal's gap in HSE06 is 1.31 eV.", "In the DFT code's r²SCAN+rVV10, the layer's gap is 1.31 eV with spin–orbit coupling and 1.41 eV without."]}, "run_times": {"this_property": ["r²SCAN+rVV10 single point, 8 runs (12 atoms): from 16 s (10 k-points, cell with vacuum) to 36 s (120 k-points) on 4 vCPUs (AMD EPYC), summing to 3.7 min.", "r²SCAN+rVV10 single point, 2 runs (12 atoms, 120 k-points): 12 to 25 s each on 16 vCPUs.", "r²SCAN+rVV10 relaxation in a fixed cell, 4 runs (12 atoms, 24 k-points, cell with vacuum): from 15 s (5 steps) to 23 s (7 steps) on 16 vCPUs, summing to 72 s.", "r²SCAN+rVV10 single point with band energies, 4 runs (12 atoms, cell with vacuum): from 16 s (12 k-points, bands at 28 k-points) to 31 s (12 k-points, bands at 46 k-points) on 16 vCPUs (AMD EPYC), summing to 95 s.", "r²SCAN+rVV10 single point with band energies, 2 runs (12 atoms, bands at 7 k-points, cell with vacuum): 25 s (12 k-points) and 30 s (18 k-points) on 4 vCPUs (AMD EPYC).", "HSE06 single point with band energies (12 atoms, 10 k-points, bands at 4 k-points, cell with vacuum): 23 s on 32 vCPUs (AMD EPYC).", "HSE06 single point with band energies (12 atoms, 81 k-points, bands at 3 k-points): 57 s on 16 vCPUs (AMD EPYC).", "r²SCAN+rVV10+SOC single point with band energies (12 atoms, 10 k-points, bands at 15 k-points, cell with vacuum): 38 s on 16 vCPUs (AMD EPYC).", "Together these used 1.8 vCPU-hours."]}}